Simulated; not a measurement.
{"formula": "C8H12I2N4Se2", "space_group": "P-1", "property": "refractive index and optical absorption", "method": {"name": "r²SCAN+rVV10 by independent particles, moved to HSE06's gap, without excitons, local fields, phonons or spin–orbit coupling", "program": "dft", "known_error": "In our tests on three crystals of molecules or rare-gas atoms the refractive index was 6 to 9% too high, partly because their relaxed cells are denser than the measured ones."}, "notes": ["Local fields, which are strong in a molecule or a molecular ion, would lower the index most along its bonds, and can halve the birefringence. If p, d or f levels of I form a band edge, spin–orbit coupling mixes them, which can brighten a weak or forbidden transition, though not one that parity forbids, and can shrink the spread between polarisations.", "The onsets rest on HSE06's gap, which is too narrow in such crystals, and leave out excitons, which lower a real edge and so take back much of that error, or reverse it. In our two tests, that gap lay 0.3 and 0.4 eV above the measured edge of absorption.", "The remaining notes are on the crystal's structure and ground state.", "In a crystal of molecules, the gap in r²SCAN+rVV10 was typically 35 to 45% narrower than by G₀W₀ in our tests.", "With spin–orbit coupling a gap in r²SCAN+rVV10 is usually too narrow, so it needn't be nearer the real one than the gap without."], "caution": "Some of these results are doubtful; see the notes after them.", "structure": {"cell": {"a": 6.63, "b": 10.322, "c": 11.91, "alpha": 68.14, "beta": 82.38, "gamma": 79.03}, "sites": [["C", "2i", 0.0182, 0.0638, 0.3022], ["C", "2i", 0.0151, 0.4648, 0.7262], ["C", "2i", 0.0988, 0.0668, 0.7789], ["C", "2i", 0.1433, 0.5665, 0.858], ["C", "2i", 0.1602, 0.0452, 0.2134], ["C", "2i", 0.2191, 0.3988, 0.1991], ["C", "2i", 0.3138, 0.4391, 0.2728], ["C", "2i", 0.3189, 0.0203, 0.6085], ["H", "2i", 0.0151, 0.1195, 0.3633], ["H", "2i", 0.0714, 0.6055, 0.9291], ["H", "2i", 0.1613, 0.924, 0.1018], ["H", "2i", 0.1897, 0.5724, 0.374], ["H", "2i", 0.2518, 0.4699, 0.8953], ["H", "2i", 0.2249, 0.648, 0.7915], ["H", "2i", 0.2815, 0.3373, 0.1429], ["H", "2i", 0.3066, 0.0815, 0.18], ["H", "2i", 0.3447, 0.9316, 0.577], ["H", "2i", 0.2901, 0.12, 0.5323], ["H", "2i", 0.4708, 0.417, 0.2969], ["H", "2i", 0.4518, 1.0218, 0.6526], ["N", "2i", 0.016, 0.46, 0.2001], ["N", "2i", 0.0849, 0.9638, 0.166], ["N", "2i", 0.1406, 0.006, 0.6945], ["N", "2i", 0.1667, 0.5228, 0.3171], ["Se", "2i", 0.2684, 0.3773, 0.675], ["Se", "2i", 0.281, 0.1461, 0.8353], ["I", "2i", 0.2508, 0.7128, 0.4931], ["I", "2i", 0.3775, 0.7735, 0.9955]], "relaxed_in": "r²SCAN+rVV10", "starting_structure": "a measured one from the Crystallography Open Database"}, "values": {"refractive_index_at_long_wavelengths": 2.0, "electronic_permittivity": 4.03, "refractive_index_at_589_nm": 2.15, "refractive_index_at_589_nm_by_polarisation": {"at 10° from c": 1.95, "nearly perpendicular to the bc plane": 1.97, "nearly perpendicular to the ac plane": 2.53}, "birefringence_at_long_wavelengths": 0.33, "birefringence_at_589_nm": 0.582, "abbe_number": 6.6, "onset_of_direct_absorption_at_1_per_μm_eV": 3.05, "onset_above_band_gap_eV": 0.09, "onset_of_direct_absorption_at_10_per_μm_eV": 3.09, "direct_absorption_at_589_nm_per_μm": 0, "efficiency_of_an_ideal_solar_cell_0.5_μm_thick_by_direct_absorption_percent": 3.9}, "ground_state": {"method": "r²SCAN+rVV10", "program": "dft", "energy_above_hull_meV_per_atom": 210, "magnetic_order": "none"}, "notes_on_the_results": {"notes": ["Every transition is moved up by 0.60 eV, which makes the least direct gap 3.05 eV, as in HSE06. The band gap in HSE06 is 2.95 eV, and without phonons nothing is absorbed between the two.", "The transition across r²SCAN+rVV10's least direct gap, at Γ, is forbidden or nearly so: its Kane energy 2|p|²/m is under 0.01 eV. The first transition at that point whose mean Kane energy is 1 eV or more lies 0.14 eV higher. But absorption is strong just above that gap, so the transition across the least direct gap doesn't describe the edge.", "Some polarisation reaches 1 per μm at 3.05 eV, and at 3.30 eV all of them do, a spread of 0.25 eV. The first polarisation lies nearly perpendicular to the ac plane and the last at 19° from c, 80° apart.", "Up to 10 eV, the mean ε₂, smoothed by 0.1 eV, has 5 peaks, of which the lowest in energy and the most prominent are 8.1 at 3.2 eV, 3.7 at 6.0 eV, 3.5 at 7.3 eV and 4.2 at 8.3 eV.", "The mean indices, the absorption, its onsets and the efficiency are from n and k averaged over the three principal polarisations, whose permittivities are the eigenvalues of the complex tensor. The electronic permittivity is the mean of those eigenvalues in the static limit, and so needn't be the mean index squared.", "Sunlight (AM1.5G) offers 2.1 mA/cm² above the band gap of 2.95 eV, of which a film 500 nm thick on a mirror, with no reflection at its front, absorbs 1.6 by direct transitions. With only the radiative loss of a perfect absorber with that gap, a film's efficiency would be 3.9%.", "Spin–orbit coupling, which is left out, narrows the least direct gap by 0.16 eV, and may move the onsets by as much."]}, "run_times": {"this_property": ["HSE06 single point with band energies (56 atoms, 12 k-points, bands at 5 k-points): 65 s on 32 vCPUs (Intel Xeon).", "r²SCAN+rVV10 single point with independent-particle optics (56 atoms, 30 k-points, 291 bands, k·p interpolation between the k-points): 36 s on 16 vCPUs (AMD EPYC).", "r²SCAN+rVV10 single point with independent-particle optics (56 atoms, 30 k-points, 1 k-point for the optics, 78 empty bands): 57 s on 16 vCPUs (Intel Xeon).", "Together these used 59 vCPU-minutes."]}}